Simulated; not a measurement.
{"formula": "Zr3Zn", "space_group": "P4/mmm", "property": "relaxed structure and formation energy", "method": {"name": "r²SCAN", "program": "dft", "known_error": "On alloys and other crystals with few anions or none in our tests, it missed measured formation enthalpies by 0.05 eV per atom and volumes by 1.5% on average. Its competing phases and elements may have used any of our builds. Put on one zero, their energies agreed within 0.13 meV per atom in nine of ten, but about one magnetic run in fifty ended in another state."}, "notes": ["The hull is built from a list of measured and predicted phases of these elements, in the same method. Most of those were relaxed by a learned potential and then loosely by DFT, which in a few left the potential's cell as it was.", "In our tests the cohesive energies of 22 transition metals missed by 0.4 eV per atom on average, and a compound carries its elements' errors in proportion.", "The states at the Fermi level are averaged over about 0.1 eV.", "A label such as Zr1 counts that element's sites, in the structure's order.", "The formation energy is relative to ω-Zr (lower in r²SCAN than its usual form) and hcp Zn."], "structure": {"cell": {"a": 3.255, "c": 7.944}, "sites": [["Zr", "1a", 0, 0, 0], ["Zr", "2h", 0.5, 0.5, 0.2757], ["Zn", "1b", 0, 0, 0.5]], "relaxed_in": "r²SCAN", "before_relaxation": {"source": "a calculated one from the Alexandria database", "space_group": "Pmmm", "cell": {"a": 3.175, "b": 3.943, "c": 6.647}, "sites": [["Zr", "1a", 0, 0, 0], ["Zr", "2t", 0.5, 0.5, 0.2654], ["Zn", "1c", 0, 0, 0.5]]}}, "values": {"formation_energy_eV_per_atom": -0.132, "energy_above_hull_meV_per_atom": 29, "cohesive_energy_eV_per_atom": 4.77, "band_gap_eV": 0.0, "states_at_fermi_level_per_eV_per_atom": 1.01, "unenhanced_sommerfeld_coefficient_mJ_per_K2_per_mol_of_atoms": 2.39, "density_g_per_cm3": 6.69, "volume_Å3_per_atom": 21.04, "magnetic_order": "none", "dimensions_of_bonding": 3, "is_polar": false, "nearest_neighbours_Å": {"Zr–Zn": 2.91, "Zr–Zr": 3.18}, "neighbours": {"Zr1": "12 Zr (8 at 3.18 and 4 at 3.25 Å) [cuboctahedron]", "Zr2": "4 Zn at 2.91 Å and 9 Zr (4 at 3.18, 4 at 3.25 and 1 at 3.56 Å)", "Zn": "8 Zr at 2.91 Å and 4 Zn at 3.25 Å"}, "lowest_mixture_of_other_formulas": [{"formula": "ZrZn", "space_group": "Pm-3m", "share_of_atoms": 0.5, "formation_energy_eV_per_atom": -0.322, "structure_is_from": "the Materials Project"}, {"formula": "Zr", "share_of_atoms": 0.5}], "energy_above_that_mixture_meV_per_atom": 29}, "notes_on_the_results": {"notes": ["DFT reaches this structure both by itself and after a learned potential has taken the relaxation's first steps. No distortion of lower symmetry was looked for, except any that an order of spins or orbitals brings, so the crystal may be unstable against one.", "The crystal's relaxation began in space group Pmmm with 4 atoms in the primitive cell, and ended within 0.03 Å of the higher symmetry of space group P4/mmm.", "Another structure of this formula, one built by analogy with a form of MgZr₃, in space group Pm-3m, lies 6 meV per atom above the crystal.", "No lower state came from starting with parallel or opposed spins."]}, "run_times": {"relaxation_and_ground_state": ["The learned potential PET-MAD, first guess at the structure, which DFT may not use (4 atoms): 11 s on 4 vCPUs (AMD EPYC).", "r²SCAN single point, 20 runs: from 7 s (4 atoms, 100 k-points, spin-polarised) to 24 s (8 atoms, 243 k-points, spin-polarised, light settings) on 4 vCPUs (Intel Xeon), summing to 4.9 min.", "r²SCAN relaxation, 3 runs (4 atoms): from 8 s (168 k-points, 4 steps) to 34 s (432 k-points, 8 steps) on 4 vCPUs (Intel Xeon), summing to 69 s.", "r²SCAN relaxation (4 atoms, 2,400 k-points, 6 steps): 16 s on 16 vCPUs (Intel Xeon).", "r²SCAN single point with band energies (4 atoms, 576 k-points, bands at 228 k-points): 18 s on 4 vCPUs (Intel Xeon).", "Together these used 30 vCPU-minutes."]}}